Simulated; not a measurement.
{"material": "amorphous SiO₂/largely crystalline HfO₂ with an oxide layer of 75% Sn and 25% Nd", "family": "dipole layers between amorphous silica and largely crystalline hafnia", "design": {"dopant": "Sn", "codopant": "Nd", "share": 25}, "added_cations_1e14_per_cm2": {"Nd": 1.81, "Sn": 5.44}, "method": "Learned potentials made this structure. NEP89 quenched the two films, and PET-MAD relaxed them, and then, with every mass set to 25 u, melted the middle of the stack at 5000 K, held it at 3200 K for 4.5 ps, cooled it to 1400 K in 9 ps and then to 100 K, and relaxed it. r²SCAN in our DFT code at 500 eV (PAW, Γ point, dipole correction) then relaxed it for up to 12 steps, towards 0.12 eV/Å. Atoms tagged 0 stayed where the potentials put them, and those tagged 2 moved as one body. The undoped stacks' and crystalline oxides' values were calculated beforehand in our DFT code, with the same PAW files. A threshold shift is the vacuum step of a blank, which is the same stack with a layer of HfO₂, less this stack's. The learned potential is poor for open 4f shells, so it melted La in place of Nd, and only the DFT relaxation tells the two apart. There Nd is trivalent, with its 4f electrons held in the core, so their levels are left out of the gap.", "check_against_measurements": "This method missed its check: for six elements, differences between mean shifts were 0.32 V off, where 0.25 was allowed and predicting no change gives 0.44. That supports a large change's direction, and not its size. The other quantities are unchecked. No measured shift was compared for Nd. No measured shift was compared for Sn.", "limits": "There is no silicon channel, gate metal or fixed charge, and the layer was put at the interface by hand. The potentials have no explicit long-range electrostatics. PET-MAD's energies favour large dipoles more than r²SCAN's do, so it probably exaggerates differences between layers. The slab's free faces can set its gap. The melt's height is fixed by an assumed volume for each oxide, which the added thickness mostly repeats.", "note": "This is one small glass. Its step scatters from glass to glass by 0.6 to 1.2 V, depending on the layer, so only the mean of many is a prediction. A state's shares are as our DFT code divides it among the atoms, and another division would give other shares.", "caution": "Some of these results are doubtful; see the notes after them.", "zero_of_the_shifts": "The blank only adds HfO₂ to HfO₂, which should shift nothing, yet its vacuum step lies 0.26 ± 0.05 V from that of the stack with no layer, for an unknown cause. So the zero of these shifts is unsure by about that much, and those from the blank were mostly more negative than the measured ones. This layer's mean shift is negative from the blank and positive from the stack with no layer, so the calculation doesn't show which way it moves a threshold.", "threshold_shift_of_all_cells_V": {"mean": -0.174, "standard_error": 0.07, "cells": 122, "mean_from_the_stack_with_no_layer": 0.072}, "r2SCAN": {"vacuum_step_hafnia_less_silica_eV": -1.47, "slab_gap_eV": 2.746, "highest_filled_state_shares": {"Si": 0.02, "O": 0.95, "Hf": 0.03, "Sn": 0.0, "Nd": 0.01}, "lowest_empty_state_shares": {"Si": 0.03, "O": 0.58, "Hf": 0.02, "Sn": 0.37, "Nd": 0.01}, "threshold_shift_V": -0.074, "largest_force_left_eV_per_angstrom": 0.754, "dopants": {"Nd": {"effective_coordination_number": 5.82, "oxygen_bond_angstrom": 2.389, "share_of_its_oxygens_on_Si": 0.18, "share_of_its_oxygens_on_Hf": 0.73}, "Sn": {"effective_coordination_number": 4.49, "oxygen_bond_angstrom": 1.996, "share_of_its_oxygens_on_Si": 0.5, "share_of_its_oxygens_on_Hf": 0.27}}, "Si_O_Si_bridges": 41, "oxygens_on_one_Si": 14, "O_O_bonds": 0}, "structure_from_the_learned_potentials": {"cell_angstrom": [10.5, 10.5, 29.0], "elements": "Si O Si Si Si O O O O Si O O Si O O O O O Si O O Si O O Si Si O Si O Si O O O O Si O O Si O Si O O O Si Si O Si Si Si O Si O O O Si O O O O O O O O Si O O O O O Si O O Hf O Hf O O O O O O Hf O O O Hf Hf O Hf O O Hf Hf Hf O O Hf O Hf O O Hf Hf Hf O Hf O O O Hf O O Hf Hf Hf O O O O O O Hf O O Hf O O O O O O O O O O Hf O O Hf Hf O O O O O O O O O Sn O O O Nd Sn Sn Sn O O Sn Sn O O O Nd O O", "tags": "00001001110001000001110011011001110110111000011011000011100110111100100022121212221221212222211121112112212222112212212112211122222111111211111111111111111111111111111", "positions_angstrom": [[8.664, 9.329, 6.207], [10.185, 8.838, 6.146], [7.684, 6.596, 6.06], [7.259, 2.282, 8.486], [8.933, 8.671, 11.13], [2.057, 10.131, 6.128], [5.978, 1.662, 7.692], [4.008, 8.486, 19.082], [5.613, 7.437, 12.13], [2.744, 2.363, 9.109], [9.453, 3.037, 5.213], [3.985, 9.291, 7.603], [4.941, 5.082, 6.233], [10.262, 0.113, 9.148], [10.035, 4.465, 7.462], [1.264, 8.725, 8.191], [8.048, 9.364, 7.727], [1.68, 3.224, 8.259], [7.469, 8.053, 8.526], [6.94, 5.23, 13.459], [3.86, 7.375, 9.974], [3.428, 9.925, 11.227], [6.226, 5.941, 5.717], [8.746, 0.332, 5.596], [5.232, 4.358, 9.166], [4.099, 7.136, 11.643], [8.416, 2.32, 7.37], [9.233, 0.838, 10.188], [4.107, 3.21, 9.324], [5.539, 1.998, 6.146], [4.389, 0.881, 5.876], [10.124, 6.14, 12.166], [10.421, 8.371, 10.52], [7.814, 1.375, 9.663], [3.386, 0.126, 6.917], [2.138, 2.1, 10.596], [0.331, 5.151, 9.783], [2.026, 5.938, 6.08], [8.822, 10.273, 11.305], [5.16, 0.999, 16.356], [6.732, 3.685, 9.06], [6.88, 1.986, 5.223], [7.811, 8.13, 5.458], [4.512, 8.522, 8.904], [0.859, 4.606, 8.376], [10.045, 2.026, 10.851], [0.911, 2.315, 11.666], [1.22, 8.806, 6.57], [10.153, 4.839, 11.213], [5.46, 5.138, 10.57], [9.922, 4.499, 5.833], [8.8, 5.603, 5.438], [1.813, 5.718, 7.681], [5.887, 7.891, 8.385], [10.399, 6.201, 13.754], [0.757, 3.891, 11.93], [6.925, 8.099, 15.145], [4.932, 5.23, 7.836], [3.539, 5.602, 5.614], [1.996, 9.933, 10.461], [3.31, 5.897, 12.31], [0.9, 5.006, 5.317], [4.576, 9.725, 10.079], [0.766, 9.387, 9.57], [7.892, 8.052, 10.054], [8.943, 3.247, 18.158], [4.967, 3.49, 5.922], [1.839, 7.519, 5.827], [3.291, 8.591, 12.273], [8.409, 1.913, 5.799], [7.998, 6.759, 7.674], [3.024, 1.074, 8.161], [6.443, 5.263, 22.261], [7.555, 3.513, 21.971], [2.235, 9.006, 18.329], [10.276, 0.01, 21.773], [6.544, 1.811, 16.247], [7.886, 1.764, 23.785], [1.264, 2.089, 16.148], [5.077, 1.76, 23.737], [10.275, 3.506, 21.769], [3.779, 0.01, 23.36], [6.794, 6.928, 18.012], [2.307, 0.009, 21.968], [7.557, 0.015, 21.971], [10.42, 7.006, 19.663], [1.192, 1.76, 22.25], [6.445, 5.247, 20.142], [1.193, 8.76, 22.253], [2.635, 8.761, 23.783], [2.634, 1.763, 23.776], [9.031, 3.51, 23.358], [1.193, 5.259, 22.251], [10.276, 3.653, 19.657], [3.872, 1.761, 16.889], [9.388, 8.461, 18.791], [6.444, 8.764, 22.259], [4.219, 6.27, 17.716], [10.083, 10.386, 19.552], [1.108, 5.222, 20.115], [5.027, 0.013, 21.777], [5.112, 3.618, 19.616], [2.608, 5.269, 18.357], [9.03, 0.012, 23.36], [7.888, 5.261, 23.787], [2.212, 1.814, 17.949], [10.329, 1.761, 23.729], [5.078, 5.262, 23.736], [2.306, 7.01, 21.969], [6.441, 1.763, 22.26], [1.418, 7.05, 18.265], [5.498, 10.28, 17.444], [3.78, 7.009, 23.361], [3.777, 3.51, 23.36], [5.104, 10.359, 19.537], [10.274, 7.009, 21.769], [5.077, 8.76, 23.733], [2.809, 8.984, 16.4], [2.634, 5.26, 23.782], [0.859, 0.019, 18.009], [6.221, 8.772, 20.171], [9.033, 7.01, 23.361], [7.887, 8.766, 23.787], [0.624, 1.775, 19.989], [8.326, 1.64, 16.971], [9.098, 5.41, 19.73], [5.026, 7.01, 21.776], [10.329, 5.258, 23.726], [5.026, 3.51, 21.778], [2.306, 3.512, 21.965], [10.329, 8.755, 23.729], [8.51, 0.608, 18.684], [1.031, 8.806, 20.155], [6.236, 3.879, 18.018], [5.844, 1.718, 20.042], [5.242, 6.894, 19.568], [1.024, 3.742, 18.067], [7.555, 7.014, 21.976], [0.108, 4.119, 16.231], [7.718, 5.149, 18.254], [3.507, 3.49, 14.003], [0.847, 9.664, 14.465], [9.198, 0.089, 15.905], [3.288, 3.294, 18.869], [3.837, 7.117, 14.686], [9.324, 5.572, 16.951], [0.382, 4.757, 14.332], [3.167, 0.323, 19.077], [1.333, 6.957, 14.029], [7.123, 7.174, 13.434], [4.807, 0.569, 14.791], [2.15, 4.994, 16.187], [9.175, 6.832, 14.548], [8.921, 8.201, 16.396], [6.796, 4.269, 11.774], [2.447, 8.574, 14.405], [2.804, 5.341, 14.25], [3.724, 0.653, 12.19], [9.399, 2.631, 15.476], [4.545, 1.972, 13.377], [0.204, 1.022, 14.854], [8.627, 4.318, 11.077], [8.501, 8.205, 12.568], [3.889, 5.416, 19.978], [5.078, 7.986, 16.496], [0.952, 1.526, 13.06], [6.118, 2.525, 12.348]]}, "structure_after_r2SCAN": {"cell_angstrom": [10.5, 10.5, 29.0], "elements": "Si O Si Si Si O O O O Si O O Si O O O O O Si O O Si O O Si Si O Si O Si O O O O Si O O Si O Si O O O Si Si O Si Si Si O Si O O O Si O O O O O O O O Si O O O O O Si O O Hf O Hf O O O O O O Hf O O O Hf Hf O Hf O O Hf Hf Hf O O Hf O Hf O O Hf Hf Hf O Hf O O O Hf O O Hf Hf Hf O O O O O O Hf O O Hf O O O O O O O O O O Hf O O Hf Hf O O O O O O O O O Sn O O O Nd Sn Sn Sn O O Sn Sn O O O Nd O O", "tags": "00001001110001000001110011011001110110111000011011000011100110111100100022121212221221212222211121112112212222112212212112211122222111111211111111111111111111111111111", "positions_angstrom": [[8.664, 9.329, 6.207], [10.185, 8.838, 6.146], [7.684, 6.596, 6.06], [7.259, 2.282, 8.486], [9.008, 8.594, 11.106], [2.057, 10.131, 6.128], [5.978, 1.662, 7.692], [4.866, 8.481, 18.68], [5.713, 7.571, 11.829], [2.764, 2.376, 9.087], [9.453, 3.037, 5.213], [3.985, 9.291, 7.603], [4.941, 5.082, 6.233], [10.267, 0.102, 9.193], [10.035, 4.465, 7.462], [1.264, 8.725, 8.191], [8.048, 9.364, 7.727], [1.68, 3.224, 8.259], [7.469, 8.053, 8.526], [6.862, 5.342, 13.379], [3.81, 7.381, 9.886], [3.497, 9.972, 11.174], [6.226, 5.941, 5.717], [8.746, 0.332, 5.596], [5.261, 4.361, 9.158], [4.174, 7.18, 11.502], [8.416, 2.32, 7.37], [9.209, 0.793, 10.233], [4.135, 3.21, 9.313], [5.539, 1.998, 6.146], [4.389, 0.881, 5.876], [10.584, 6.181, 12.227], [10.496, 8.348, 10.509], [7.821, 1.348, 9.648], [3.386, 0.126, 6.917], [2.146, 2.061, 10.542], [0.431, 5.161, 9.801], [2.026, 5.938, 6.08], [8.804, 10.183, 11.322], [5.822, 0.888, 15.98], [6.775, 3.7, 9.053], [6.88, 1.986, 5.223], [7.811, 8.13, 5.458], [4.512, 8.522, 8.904], [0.859, 4.606, 8.376], [10.013, 1.981, 10.912], [0.941, 2.254, 11.626], [1.22, 8.806, 6.57], [10.335, 4.911, 11.276], [5.522, 5.163, 10.538], [9.922, 4.499, 5.833], [8.8, 5.603, 5.438], [1.813, 5.718, 7.681], [5.887, 7.891, 8.385], [10.928, 6.226, 13.801], [0.808, 3.814, 11.934], [7.345, 8.177, 14.942], [4.932, 5.23, 7.836], [3.539, 5.602, 5.614], [2.056, 9.933, 10.44], [3.466, 5.913, 12.172], [0.9, 5.006, 5.317], [4.638, 9.726, 10.044], [0.804, 9.394, 9.574], [7.946, 8.021, 10.028], [9.893, 3.576, 17.719], [4.967, 3.49, 5.922], [1.839, 7.519, 5.827], [3.42, 8.624, 12.2], [8.409, 1.913, 5.799], [7.998, 6.759, 7.674], [3.024, 1.074, 8.161], [7.292, 5.267, 21.942], [8.404, 3.517, 21.651], [3.008, 9.071, 18.152], [11.125, 0.015, 21.454], [7.082, 1.849, 15.845], [8.734, 1.768, 23.465], [1.829, 2.142, 15.935], [5.925, 1.765, 23.417], [11.124, 3.51, 21.45], [4.628, 0.014, 23.04], [7.629, 6.997, 17.706], [3.156, 0.014, 21.648], [8.405, 0.019, 21.652], [11.176, 6.987, 19.185], [2.04, 1.764, 21.931], [7.267, 5.273, 19.79], [2.042, 8.764, 21.933], [3.484, 8.765, 23.463], [3.483, 1.767, 23.456], [9.88, 3.514, 23.038], [2.042, 5.263, 21.932], [11.098, 3.663, 19.394], [4.453, 1.569, 16.426], [10.141, 8.641, 18.553], [7.293, 8.769, 21.94], [5.16, 6.098, 17.499], [10.833, 10.471, 19.275], [1.903, 5.226, 19.793], [5.876, 0.017, 21.457], [5.995, 3.597, 19.305], [3.451, 5.24, 18.142], [9.879, 0.017, 23.04], [8.736, 5.266, 23.468], [2.992, 1.808, 17.686], [11.178, 1.765, 23.41], [5.926, 5.266, 23.416], [3.154, 7.014, 21.65], [7.29, 1.768, 21.941], [2.393, 7.079, 18.051], [6.266, 10.249, 17.11], [4.628, 7.014, 23.042], [4.626, 3.514, 23.04], [5.935, 10.356, 19.231], [11.123, 7.013, 21.45], [5.926, 8.764, 23.413], [3.538, 9.051, 16.191], [3.483, 5.264, 23.462], [1.652, 0.083, 17.75], [7.04, 8.771, 19.855], [9.882, 7.015, 23.041], [8.736, 8.771, 23.467], [1.546, 1.813, 19.728], [8.784, 1.966, 16.867], [9.868, 5.354, 19.674], [5.875, 7.015, 21.457], [11.178, 5.263, 23.406], [5.875, 3.515, 21.458], [3.155, 3.516, 21.645], [11.178, 8.76, 23.409], [9.373, 1.071, 18.606], [1.819, 8.833, 19.838], [7.403, 3.66, 17.826], [6.675, 1.704, 19.723], [6.036, 6.904, 19.304], [1.925, 3.686, 17.874], [8.404, 7.018, 21.657], [0.902, 4.04, 16.091], [8.598, 5.279, 18.117], [4.037, 3.538, 13.742], [1.29, 9.669, 14.6], [9.584, 0.201, 15.936], [4.288, 3.255, 18.409], [4.427, 7.165, 14.447], [10.391, 6.05, 17.261], [1.105, 4.777, 14.228], [4.004, 0.341, 18.834], [1.821, 7.044, 14.077], [7.03, 7.277, 13.253], [5.443, 0.405, 14.433], [2.906, 4.986, 16.043], [9.732, 6.66, 14.725], [9.348, 8.26, 16.254], [6.921, 4.33, 11.702], [2.929, 8.644, 14.323], [3.322, 5.37, 14.111], [3.853, 0.692, 12.124], [9.94, 2.731, 15.331], [4.922, 1.902, 13.225], [0.573, 1.007, 14.823], [8.766, 4.565, 11.156], [8.679, 7.917, 12.492], [4.715, 5.366, 19.77], [5.619, 7.937, 16.327], [1.108, 1.388, 12.954], [6.433, 2.502, 12.136]]}, "notes_on_the_results": {"known_limit": "Where our DFT code holds a lanthanide's 4f shell in the core, it uses pslibrary's PAW files with an added f projector. That projector was set by agreement with VASP, so a repeat in VASP isn't wholly independent. "}, "run_times": ["melt and quench of 2 cells with the learned potential PET-MAD, 64 runs (167 atoms): 2,183 to 5,127 s each on 4 vCPUs (AMD EPYC, Intel Xeon).", "r²SCAN relaxation in our DFT code, 128 runs (167 atoms): 126 to 1,354 s each on 16 vCPUs (AMD EPYC, Intel Xeon).", "HSE06 single point in our DFT code, 3 runs (167 atoms): 932 to 1,155 s each on 16 vCPUs (Intel Xeon)."]}